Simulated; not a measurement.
{"formula": "SrMgGa", "space_group": "P4/nmm", "property": "orbital make-up of the electronic states", "method": {"name": "r²SCAN, with Löwdin's projections of the states", "program": "our DFT code", "known_error": "In our tests on 61 crystals, our DFT code and VASP agreed within 0.05 eV on a centre and 1 point on a share nine times in ten, but another choice of orbitals often changes a share by 10 to 60% of itself, and typically moves a centre by 0.1 eV, or by 0.3 for an early metal's d and 0.7 for a metal's p."}, "notes": ["Our DFT code projects the states on free atoms' orbitals, made orthogonal by Löwdin's method, and our own script averages over energy, so counts and shares are approximate.", "A shell's centre is the mean energy of the middle 80% of its filled states, over all its element's atoms, and its marks are the means around their 10% and 90% points. Its count includes its share of the bonds, so a formally empty shell has one too.", "Energies are from the Fermi level, and states are counted down to −17 eV. A shell may have gaps between its marks, so its centre is a mean and needn't be a level. Weight in a distant band can pull a mark far out, and the centre too.", "Densities of states are of both spins, and are converged to about 5%, except beside narrow peaks and in dips. Those at the Fermi level are averaged over about 0.1 eV, so beside a steep edge they take in its tail.", "The rest of the states lies in shells that aren't named, such as most elements' outer s, or in no orbital, as between the atoms. Most metals' empty p shells aren't projected on, so their neighbours' counts and shares take in part of that weight.", "The empty d shell of Sr is projected on for the shares, and not for the counts.", "The d shell of Sr is wide enough to take in part of the neighbours' states, so its weight at the Fermi level can be too high."], "structure": {"origin_choice": 2, "cell": {"a": 4.641, "c": 7.723}, "sites": [["Sr", "2c", 0.25, 0.25, 0.3401], ["Mg", "2a", 0.75, 0.25, 0], ["Ga", "2c", 0.25, 0.25, 0.7849]], "relaxed_in": "r²SCAN", "starting_structure": "a calculated one from the Alexandria database"}, "values": {"filled_shells": {"Ga 4s": {"electrons_per_atom": 1.7, "centre_eV": -5.85, "lower_mark_eV": -6.9, "upper_mark_eV": -2.7}, "Ga 4p": {"electrons_per_atom": 3.5, "centre_eV": -1.33, "lower_mark_eV": -2.9, "upper_mark_eV": -0.3}}, "states_at_the_fermi_level_per_eV_per_atom": 0.55, "mean_states_per_eV_per_atom_in_ranges_from_the_fermi_level": {"−1.5 to 0 eV": 0.63, "−0.3 to 0 eV": 0.58, "0 to 0.3 eV": 0.55, "0 to 1.5 eV": 0.45}, "shares_at_the_fermi_level_percent": {"Ga 4p": 62, "Sr 4d": 29, "Ga 4s": 1, "the rest": 8}, "states_at_the_fermi_level_per_eV_per_atom_of_its_element": {"Sr 4d": 0.48, "Ga 4s": 0.023, "Ga 4p": 1.01}}, "ground_state": {"method": "r²SCAN", "program": "our DFT code", "energy_above_hull_meV_per_atom": 0, "magnetic_order": "none"}, "notes_on_the_results": {"notes": ["Within 1.5 eV of the Fermi level the density of states, per eV and atom and averaged over about 0.1 eV, is highest (0.98) at +1.40 eV. Within 1.5 eV of the Fermi level it is lowest (0.16) at +0.75 eV."]}, "run_times": {"this_property": ["Our DFT code, r²SCAN single point with density of states, 2 runs (6 atoms, 320 k-points, 1,764-point k-mesh for the density of states): 25 s each on 4 vCPUs (AMD EPYC).", "Of these, the runs added for the analysis of the shells (methods run: r²SCAN) used 1.7 vCPU-minutes.", "Of these, the runs added for the analysis of the Fermi level (methods run: r²SCAN) used 1.7 vCPU-minutes.", "A calculation may also rest on runs that weren't added for it."]}}